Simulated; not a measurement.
{"formula": "Na6ZnBr8", "space_group": "Fm-3m", "property": "spin–orbit splittings at the band edges", "method": {"name": "r²SCAN with spin–orbit coupling", "program": "dft", "known_error": "In our tests on 11 semiconductors with no atom heavier than tellurium, r²SCAN's split-off energies were typically 5% under the measured ones (in Carrier and Wei, arXiv:cond-mat/0403409), while its gaps are usually too narrow, and its spin splittings have had only one test against measurement (Sakano et al., arXiv:1205.3005)."}, "notes": ["The bands, and so the gap, were made self-consistent with spin–orbit coupling, with no atom moved.", "The crystal has an inversion, which with time reversal keeps every level twofold, so no band's spins are split.", "Coordinates of k are in the reciprocal axes of the conventional cell.", "The remaining notes are on the crystal's structure and ground state.", "The gap of a halide in r²SCAN+rVV10 is typically 25 to 35% too narrow, by our tests."], "structure": {"cell": {"a": 11.682}, "sites": [["Na", "24d", 0, 0.25, 0.25], ["Zn", "4a", 0, 0, 0], ["Br", "8c", 0.25, 0.25, 0.25], ["Br", "24e", 0.2275, 0, 0]], "relaxed_in": "r²SCAN+rVV10", "starting_structure": "a calculated one, made by putting other elements into a structure from the Materials Project or the Crystallography Open Database and relaxing it with the learned potential PET-OMat"}, "values": {"r²SCAN_gap_without_the_coupling_eV": 4.06, "r²SCAN_gap_with_the_coupling_eV": 3.97, "valence_top_at": "near k = (0.08, 0.08, 0.08)", "conduction_bottom_at": "Γ", "valence_spin_splitting_meV": 0, "valence_spin_splitting_coefficient_α_eV_Å": 0, "conduction_spin_splitting_meV": 0, "conduction_spin_splitting_coefficient_α_eV_Å": 0}, "ground_state": {"method": "r²SCAN+rVV10", "program": "dft", "energy_above_hull_meV_per_atom": 21, "magnetic_order": "none"}, "notes_on_the_results": {"notes": ["Without the coupling, neither edge is a threefold level that lies clear of the other bands, so no split-off energy is given."]}, "run_times": {"this_property": ["r²SCAN single point (15 atoms, 3×3×3 k-mesh): 3 s on 4 vCPUs (Intel Xeon 6975P-C).", "r²SCAN single point (15 atoms, 5×5×5 k-mesh): 14 s on 4 vCPUs (Intel Xeon).", "r²SCAN single point with band energies, 2 runs (15 atoms, 3×3×3 k-mesh): 9 s (bands at 22 k-points) and 9 s (bands at 2 k-points) on 4 vCPUs (Intel Xeon).", "r²SCAN+SOC single point with band energies (15 atoms, 3×3×3 k-mesh, with a search for the band edges over many further k-points): 13 s on 16 vCPUs (Intel Xeon).", "Together these used 5.8 vCPU-minutes."]}}